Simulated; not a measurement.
{"property": "binding energies and charge levels of a defect pair", "host": "monoclinic ZrO₂", "formula": "ZrO2", "space_group": "P2_1/c", "defect": "Ca on a site of Zr next to Ga on a site of Zr", "symbol": "Ca_Zr–Ga_Zr", "method": "The defects' values and the gaps are calculated by DFT, and not measured. The main ones are the hybrid HSE06's, with PBE0's and r²SCAN's beside them where those were obtained. The program is the DFT code, a plane-wave PAW code, at 420 eV, with one mean-value k-point in each supercell. In every functional the cell is held at r²SCAN's lattice, and the host's sites and the distances between them are r²SCAN's. At each charge r²SCAN relaxed many starts in the small cell (sites, bonds made or broken, spins and random moves), and the best of those in the main cell. HSE06 then relaxed the best few at the charges that might be stable, with further starts where a carrier might settle on one atom. PBE0, whose gap is wider, relaxed HSE06's lowest states again. Charged cells have Kumagai and Oba's correction (Phys. Rev. B 89, 195205), by our own code, with the static permittivity. Band edges are the perfect crystal's in the same functional, a hybrid's from a coarse mesh plus r²SCAN's change to a fine one, and they aren't shifted to the measured gap. A hybrid's band edges have the atoms where its own relaxed perfect supercell has them. As a check of the size, r²SCAN's lowest structures were relaxed again in the large cell. There is no spin–orbit coupling, dispersion term or vibrational energy. Each run's spin is collinear and fixed. Open shells with no net spin were tried only on dangling bonds in a covalent crystal, or where some moments had turned over by themselves. Holes on separate anions were mostly tried only with parallel spins, so their net spin is undecided.", "known_error": "Against 60 measured levels of pairs, most of them in Si and none a deep one in an oxide, this method's HSE06 missed by 0.09 eV on average and by at most 0.42, so close levels or spins may be in the wrong order, and 14 of the 60 came out metastable or at or beyond a band's edge. Against 18 measured binding energies HSE06 missed by 0.21 eV on average and by at most 0.74, nearly always binding too strongly. Other functionals' values weren't checked against measurements. Levels in wide-gap oxides and nitrides are probably less sure, since they move with the share of exact exchange. The large cell moved about 95% of r²SCAN's levels and bindings by 0.09 eV or less, though it tends to move a layered host's further. Searching 61 defects again, with three times the random moves, found a lower state in HSE06 for 5 of them, by 0.2 to 0.5 eV, and at 7 of 183 stable charges.", "definitions": "The two parts are nearest neighbours of their kinds of site, and an interstitial lies beside its partner or on an atom beside it. A binding energy is the separate parts' energy less the pair's, so it's positive where they attract. At a fixed charge the parts share it in the cheapest way that their counted states allow, which may leave a hole (h⁺) or an electron (e⁻) to the crystal. At a given Fermi level each has its own stable charge, and electrons come and go at that level. A neutral defect is the lowest of its neutral state and its charged ones with their carriers given to the crystal, at the band's edge or self-trapped. Each charge has the lowest sites, shape and spin that were found for it, so a level may join states on unlike sites. Levels are thermodynamic. Stable charges, structures and unlabelled values are HSE06's. A level at or just beyond an edge is of a localised state, and may lie inside the real gap, above all where HSE06's is too narrow. Another functional's values are for the same charges, from its own valence band, and may lie outside its own gap. They're left out where no such state was obtained in it, or its lowest isn't counted. A state isn't counted if a carrier has over 30% of its weight spread on the far half of the atoms, so shallow, hydrogen-like levels are missing, and such a donor or acceptor shows as charged across the gap. Nor is one in which the host breaks down at an extreme charge, by joining its anions with more holes than the parts bring or by further atoms leaving their sites, though most that have a milder charge's shape do count, as do most pairs with v_O at +2. Such states weren't searched in full. A state's energy is its cell's less the perfect cell's, with its electrons exchanged at the valence band's top and no reservoir for its atoms. Its nearest atoms are in Å from its middle. An atom's moment is the spin in its share of the cell, which can be a neighbour's dangling bond's. A small v is a vacancy.", "notes_with_values_in_HSE06_unless_they_name_another_method": ["Some of these results are doubtful; see the notes after them."], "band_gap_eV": {"HSE06": 5.29, "PBE0": 6.04, "r2SCAN": 4.16}, "binding_energies": {"at_fixed_charge": [{"reaction": "Ca_Zr(0) + Ga_Zr(+1) → Ca_Zr–Ga_Zr(+1)", "doubt": "Undecided, since in HSE06 it would move by -0.9 eV with the rearranged states that aren't counted.", "binding_eV": {"HSE06": 1.2}}, {"reaction": "Ca_Zr(0) + Ga_Zr(0) → Ca_Zr–Ga_Zr(0)", "binding_eV": {"HSE06": 1.04, "PBE0": 1.05, "r2SCAN": 1.0, "r2SCAN_in_the_large_cell": 0.96}}, {"reaction": "Ca_Zr(0) + Ga_Zr(-1) → Ca_Zr–Ga_Zr(-1)", "binding_eV": {"HSE06": 1.1, "PBE0": 1.1, "r2SCAN": 1.01, "r2SCAN_in_the_large_cell": 1.0}}, {"reaction": "Ca_Zr(-2) + Ga_Zr(-1) → Ca_Zr–Ga_Zr(-3)", "binding_eV": {"HSE06": -0.06, "PBE0": -0.06, "r2SCAN": -0.07, "r2SCAN_in_the_large_cell": -0.11}}], "by_fermi_level_in_HSE06": [{"fermi_level": "the host's own trapped hole's", "reaction": "Ca_Zr(0) + Ga_Zr(+2) + e⁻ → Ca_Zr–Ga_Zr(+1)", "doubt": "Undecided, since in HSE06 it would move by -2.8 eV with the rearranged states that aren't counted.", "binding_eV": {"HSE06": 1.12}}, {"fermi_level": "mid-gap", "reaction": "Ca_Zr(-2) + Ga_Zr(-1) → Ca_Zr–Ga_Zr(-3)", "binding_eV": {"HSE06": -0.06}}, {"fermi_level": "the conduction band's bottom", "reaction": "Ca_Zr(-2) + Ga_Zr(-3) → Ca_Zr–Ga_Zr(-3) + 2 e⁻", "binding_eV": {"HSE06": -0.14}}], "between_neutral_defects_in_HSE06": {"binding_eV": {"HSE06": 1.04}, "with_their_carriers_in_the_crystal": []}, "further_apart_in_r2SCAN": {"charge": -3, "about": "Some pairings beyond nearest neighbours, on the nearest pair's kinds of site, each relaxed once at its spin, with no search. A negative energy means that it's bound more strongly.", "pairings": [{"sites_apart_Å": 4.56, "energy_above_the_nearest_pair_eV": {"r2SCAN": 0.16}}]}}, "stable_charges_in_HSE06": [1, 0, -1, -3], "charge_transition_levels": [{"transition": "(+1/0)", "above_valence_band_eV": {"HSE06": 0.67, "r2SCAN": -1.24}, "below_conduction_band_in_HSE06_eV": 4.62}, {"transition": "(0/-1)", "above_valence_band_eV": {"HSE06": 0.77, "PBE0": 1.15, "r2SCAN": 0.13, "r2SCAN_in_the_large_cell": 0.11}, "below_conduction_band_in_HSE06_eV": 4.52}, {"transition": "(-1/-3)", "above_valence_band_eV": {"HSE06": 1.87, "PBE0": 2.25, "r2SCAN": 1.03, "r2SCAN_in_the_large_cell": 1.06}, "below_conduction_band_in_HSE06_eV": 3.42}], "levels_of_metastable_charges_between": [{"transition": "(-1/-2)", "above_valence_band_eV": {"HSE06": 2.1, "r2SCAN": 1.1}, "below_conduction_band_in_HSE06_eV": 3.18}, {"transition": "(-2/-3)", "above_valence_band_eV": {"HSE06": 1.64, "r2SCAN": 0.96}, "below_conduction_band_in_HSE06_eV": 3.65}], "parts_alone": {"Ca_Zr": {"stable_charges_in_HSE06": [0, -2], "charge_transition_levels": [{"transition": "(0/-2)", "above_valence_band_eV": {"HSE06": 1.29, "PBE0": 1.67, "r2SCAN": 0.49, "r2SCAN_in_the_large_cell": 0.5}, "below_conduction_band_in_HSE06_eV": 4.0}], "levels_of_metastable_charges_between": [{"transition": "(0/-1)", "above_valence_band_eV": {"HSE06": 1.7, "PBE0": 2.08, "r2SCAN": 0.75, "r2SCAN_in_the_large_cell": 0.77}, "below_conduction_band_in_HSE06_eV": 3.59}, {"transition": "(-1/-2)", "above_valence_band_eV": {"HSE06": 0.88, "PBE0": 1.26, "r2SCAN": 0.23, "r2SCAN_in_the_large_cell": 0.24}, "below_conduction_band_in_HSE06_eV": 4.41}]}, "Ga_Zr": {"stable_charges_in_HSE06": [2, 1, 0, -1, -3], "charge_transition_levels": [{"transition": "(+2/+1)", "above_valence_band_eV": {"HSE06": 0.29, "PBE0": 0.67}, "below_conduction_band_in_HSE06_eV": 5.0}, {"transition": "(+1/0)", "above_valence_band_eV": {"HSE06": 0.51, "PBE0": 0.9}, "below_conduction_band_in_HSE06_eV": 4.77}, {"transition": "(0/-1)", "above_valence_band_eV": {"HSE06": 0.82, "PBE0": 1.2, "r2SCAN": 0.15, "r2SCAN_in_the_large_cell": 0.14}, "below_conduction_band_in_HSE06_eV": 4.47}, {"transition": "(-1/-3)", "above_valence_band_eV": {"HSE06": 5.25, "PBE0": 5.64, "r2SCAN": 4.52, "r2SCAN_in_the_large_cell": 4.52}, "below_conduction_band_in_HSE06_eV": 0.04}], "levels_of_metastable_charges_between": [{"transition": "(-1/-2)", "above_valence_band_eV": {"HSE06": 5.28, "PBE0": 5.68, "r2SCAN": 4.52}, "below_conduction_band_in_HSE06_eV": 0.01}, {"transition": "(-2/-3)", "above_valence_band_eV": {"HSE06": 5.22, "PBE0": 5.6, "r2SCAN": 4.51}, "below_conduction_band_in_HSE06_eV": 0.07}]}}, "states": [{"method": "HSE06", "charge": 1, "stable_for_fermi_levels_eV": [0.0, 0.67], "net_spin_μB": 2, "structure": "One O lies between the sites, with 1 O at 1.44 Å, 2 Zr at 2.16 to 2.46 Å and 1 Ca at 2.41 Å. One Ga lies 0.34 Å from a 7-fold site of Zr, with 5 O at 1.92 to 2.03 Å. One Ca lies on a 7-fold site of Zr, with 7 O at 2.22 to 2.41 Å. A 3-fold site of O is empty, 1.43 Å from the O, 2.45 Å from the Ga and 2.01 Å from the Ca. Its largest moments, in μB, are 0.90 on O and 0.88 on O.", "energy_eV": {"HSE06": 2784.167}, "of_which_Kumagai_Oba_correction_eV": -0.089, "nearest_atoms": ["O 0.42 -0.27 -1.52", "Ga 1.03 0.15 2.10", "Ca -1.60 0.52 -0.46", "O 0.47 -1.15 -2.66", "O -0.28 -1.20 2.48", "O 1.63 1.63 3.18", "O -0.51 1.18 1.49", "O 2.14 -0.79 0.81", "O 2.08 -0.87 3.50", "Zr 1.43 -2.06 -0.85", "O -2.38 -0.95 -1.92", "O -0.34 2.34 -1.05", "O -2.77 -0.97 0.86", "O -3.12 1.85 0.70", "O -2.72 1.79 -2.13", "Zr 1.81 0.35 -3.45", "O 2.93 -0.83 -1.83", "O 2.10 1.95 0.51", "O -0.41 -2.93 -1.08", "O 0.06 1.40 -3.74", "O 2.48 1.80 -2.08"], "next_state_found": {"method": "HSE06", "higher_by_eV": {"HSE06": 2.11}, "net_spin_μB": 4, "structure": "One Ca lies on a 7-fold site of Zr, with 7 O at 2.23 to 2.44 Å. One Ga lies 0.37 Å from a 7-fold site of Zr, with 5 O at 1.87 to 2.20 Å. Those two atoms are 3.27 Å apart. Its largest moments, in μB, are 0.90 on O, 0.87 on O, 0.82 on O, 0.67 on O and 0.28 on O."}}, {"method": "HSE06", "charge": 0, "stable_for_fermi_levels_eV": [0.67, 0.77], "net_spin_μB": 1, "structure": "One O lies between the sites, with 1 O at 1.44 Å, 2 Zr at 2.16 to 2.36 Å and 1 Ca at 2.45 Å. One Ga lies 0.33 Å from a 7-fold site of Zr, with 5 O at 1.93 to 2.03 Å. One Ca lies on a 7-fold site of Zr, with 7 O at 2.21 to 2.45 Å. A 3-fold site of O is empty, 1.54 Å from the O, 2.45 Å from the Ga and 1.99 Å from the Ca. Its largest moments, in μB, are 0.89 on O.", "energy_eV": {"HSE06": 2784.838}, "of_which_Kumagai_Oba_correction_eV": 0, "nearest_atoms": ["O 0.42 -0.32 -1.59", "Ga 1.01 0.16 2.13", "Ca -1.56 0.57 -0.46", "O 0.50 -1.25 -2.68", "O -0.30 -1.20 2.52", "O 1.60 1.64 3.23", "O -0.53 1.18 1.53", "O 2.11 -0.80 0.84", "O 2.05 -0.86 3.54", "Zr 1.41 -2.08 -0.82", "O -0.39 2.34 -1.09", "O -2.38 -0.95 -1.89", "Zr 1.78 0.33 -3.41", "O -3.15 1.85 0.74", "O -2.80 1.77 -2.08", "O -2.77 -0.97 0.88", "O 2.92 -0.85 -1.78", "O 2.07 1.92 0.56", "O -0.44 -2.94 -1.04", "O 0.05 1.37 -3.75", "O 2.47 1.76 -2.04"], "next_state_found": {"method": "HSE06", "higher_by_eV": {"HSE06": 0.03}, "net_spin_μB": 1, "structure": "One O lies between the sites, with 1 O at 1.30 Å, 2 Zr at 2.38 to 2.48 Å and 1 Ca at 2.74 Å. One Ga lies 0.49 Å from a 7-fold site of Zr, with 5 O at 1.84 to 2.24 Å. One Ca lies on a 7-fold site of Zr, with 7 O at 2.22 to 2.74 Å. A 3-fold site of O is empty, 1.55 Å from the O, 2.33 Å from the Ga and 2.04 Å from the Ca. Its largest moments, in μB, are 0.47 on O and 0.46 on O."}}, {"method": "HSE06", "charge": -1, "stable_for_fermi_levels_eV": [0.77, 1.87], "net_spin_μB": 0, "structure": "One Ca lies on a 7-fold site of Zr, with 6 O at 2.20 to 2.37 Å. One O lies between the sites, with 1 O at 1.45 Å, 1 Ga at 1.96 Å and 2 Zr at 2.21 to 2.81 Å. One Ga lies 0.48 Å from a 7-fold site of Zr, with 5 O at 1.85 to 2.04 Å. A 3-fold site of O is empty, 2.05 Å from the Ca, 1.18 Å from the O and 2.43 Å from the Ga.", "energy_eV": {"HSE06": 2785.603}, "of_which_Kumagai_Oba_correction_eV": 0.222, "nearest_atoms": ["Ca -1.87 1.35 -0.05", "O 0.98 -0.05 0.48", "Ga 1.01 -1.62 -0.69", "O 2.20 -0.02 1.26", "O -0.71 -2.31 -0.72", "O 2.15 -2.78 -1.69", "O 0.31 -0.54 -2.21", "O 1.77 -2.62 0.91", "O -0.59 2.98 -0.81", "Zr 0.61 1.07 2.35", "O -2.60 -0.18 -1.53", "O -1.02 2.08 1.95", "O -3.50 2.59 1.05", "O -3.03 -0.25 1.23", "O -3.05 2.51 -1.75", "O 2.78 -0.05 -1.51", "O 1.73 2.55 0.97", "O -0.57 -0.52 2.88", "Zr 3.29 1.43 -0.11"], "next_state_found": {"method": "HSE06", "higher_by_eV": {"HSE06": 0.25}, "net_spin_μB": 0, "structure": "One Ca lies on a 7-fold site of Zr, with 7 O at 2.22 to 2.36 Å. One O lies between the sites, with 1 O at 1.44 Å, 2 Zr at 2.30 to 2.42 Å and 1 Ca at 2.31 Å. One Ga lies on a 7-fold site of Zr, with 5 O at 1.92 to 2.30 Å. A 3-fold site of O is empty, 2.11 Å from the Ca, 1.47 Å from the O and 2.34 Å from the Ga."}}, {"method": "HSE06", "charge": -2, "stable_for_fermi_levels_eV": null, "net_spin_μB": 1, "structure": "One Ca lies on a 7-fold site of Zr, with 7 O at 2.20 to 2.57 Å. One Ga lies 0.34 Å from a 7-fold site of Zr, with 6 O at 1.91 to 2.25 Å. Those two atoms are 3.96 Å apart. Its largest moments, in μB, are 0.58 on O and 0.41 on O.", "energy_eV": {"HSE06": 2787.707}, "of_which_Kumagai_Oba_correction_eV": 0.611}, {"method": "HSE06", "charge": -3, "stable_for_fermi_levels_eV": [1.87, 5.29], "net_spin_μB": 0, "structure": "One Ca lies on a 7-fold site of Zr, with 7 O at 2.22 to 2.49 Å. One Ga lies on a 7-fold site of Zr, with 6 O at 1.88 to 2.19 Å. Those two atoms are 3.79 Å apart.", "energy_eV": {"HSE06": 2789.343}, "of_which_Kumagai_Oba_correction_eV": 1.159, "nearest_atoms": ["Ca -1.35 1.31 0.27", "Ga 1.35 -1.31 -0.27", "O 0.59 0.14 0.65", "O -0.27 -2.33 -0.48", "O 0.68 -0.54 -2.05", "O 2.15 -2.51 1.21", "O 2.54 -2.76 -1.37", "O 3.00 -0.12 -1.07", "O -0.22 3.06 -0.50", "O -2.22 -0.17 -1.23", "O -0.60 2.13 2.27", "O -2.66 -0.23 1.55", "O -3.11 2.60 1.35", "O -2.65 2.55 -1.45", "O 2.88 0.07 1.76"], "next_state_found": {"method": "HSE06", "higher_by_eV": {"HSE06": 0.06}, "net_spin_μB": 0, "structure": "One Ga lies on a 7-fold site of Zr, with 6 O at 1.93 to 2.34 Å. One Ca lies on a 7-fold site of Zr, with 7 O at 2.20 to 2.53 Å. Those two atoms are 4.00 Å apart."}}, {"method": "HSE06", "charge": -4, "stable_for_fermi_levels_eV": null, "net_spin_μB": 1, "structure": "One Ga lies 0.36 Å from a 7-fold site of Zr, with 3 O at 1.88 to 1.95 Å. One Ca lies on a 7-fold site of Zr, with 7 O at 2.22 to 2.40 Å. Those two atoms are 3.06 Å apart. Its largest moments, in μB, are 0.50 on Ga.", "energy_eV": {"HSE06": 2795.104}, "of_which_Kumagai_Oba_correction_eV": 1.845}], "search": {"charges_tried": [-5, -4, -3, -2, -1, 0, 1], "r2SCAN_relaxations_in_the_small_cell": 418, "r2SCAN_relaxations_in_the_main_cell": 59, "HSE06_relaxations": 42}, "host_crystal": {"lattice": "relaxed in r²SCAN", "primitive_cell_Å": ["5.1540 0.0000 -0.0098", "0.0000 5.2256 0.0000", "-0.8618 0.0000 5.2606"], "atoms_Å": ["Zr 0.9036 0.2201 1.5249", "Zr 3.3885 5.0055 3.7259", "Zr 3.8195 2.8328 1.0956", "Zr 0.4727 2.3927 4.1552", "O -0.1904 3.8812 2.7459", "O 4.4826 1.3444 2.5049", "O 4.0516 1.2684 5.1352", "O 0.2405 3.9572 0.1156", "O 1.6574 0.8734 3.4432", "O 2.6348 4.3522 1.8076", "O 2.2039 3.4861 4.4379", "O 2.0883 1.7394 0.8129"], "static_permittivity_in_r2SCAN_xx_yy_zz": [22.5, 21.0, 16.8], "supercells": {"small": {"atoms": 72, "nearest_image_Å": 9.6}, "main": {"atoms": 144, "nearest_image_Å": 12.5, "matrix": [[-1, -2, -1], [1, -2, 1], [-2, 1, 1]], "k_point": [0.23, -0.23, 0.208]}, "large": {"atoms": 288, "nearest_image_Å": 16}}}, "notes_on_the_results": {"notes_with_values_in_HSE06_unless_they_name_another_method": ["The perfect crystal may itself gain by joining two O atoms where the Fermi level is near the valence band, so values there may be those of a metastable host.", "Ca_Zr–Ga_Zr(+1) has more of the host's atoms off their sites than at -3, so its further carriers may be held by the rearranged host as much as by the defect.", "Ca_Zr–Ga_Zr(+1) wasn't searched in full, and its shape wasn't carried to further charges.", "Ca_Zr–Ga_Zr(0) has more of the host's atoms off their sites than at -3, so its further carriers may be held by the rearranged host as much as by the defect.", "Ca_Zr–Ga_Zr(-1) has more of the host's atoms off their sites than at -3, so its further carriers may be held by the rearranged host as much as by the defect.", "Ca_Zr(0) has more of the host's atoms off their sites than at -2, so its further carriers may be held by the rearranged host as much as by the defect.", "Ca_Zr(+1) has a state in which atoms of the host have joined or left their sites to take the further holes, which isn't counted. It would lie under the less positive charges for a Fermi level below 0.89 eV.", "Ca_Zr(+2) has a state in which atoms of the host have joined or left their sites to take the further holes, which isn't counted. It would lie under the less positive charges for a Fermi level below 0.87 eV.", "Ga_Zr(-3) has more electrons than such parts usually hold, near the conduction band, so some may be the host's own.", "Ga_Zr(+1) has a state in which atoms of the host have joined or left their sites to take the further holes, which isn't counted. It would lie under the less positive charges for a Fermi level below 1.12 eV. The state that is given lies 0.91 eV above it.", "Ga_Zr(+2) has a state in which atoms of the host have joined or left their sites to take the further holes, which isn't counted. It would lie under the less positive charges for a Fermi level below 1.03 eV. The state that is given lies 1.46 eV above it.", "The search of Ca_Zr–Ga_Zr went no further than +1, though its parts alone reach +2 in all, so near the valence band a level may be missing and the binding too weak.", "In HSE06 the host traps a hole by itself, 0.21 eV from the band's edge, so a further one that a defect holds no more than 0.05 eV deeper isn't counted."]}, "run_times": ["search of many r²SCAN relaxations, four at a time, in the small cell, 10 runs (72 atoms): 734 to 1,754 s each on 16 vCPUs (AMD EPYC).", "r²SCAN relaxation, in the main cell, 61 runs: 39 to 545 s each on 8 vCPUs (AMD EPYC).", "HSE06 band edges, in the primitive cell (12 atoms): 15 s on 32 vCPUs (AMD EPYC).", "r²SCAN band edges, in the primitive cell, 2 runs (12 atoms): 4 to 33 s each on 32 vCPUs (AMD EPYC).", "HSE06 relaxation, in the main cell, 43 runs: 6 to 28 s each on one H100.", "r²SCAN relaxation, in the large cell, 4 runs: 4 to 10 s each on one H100.", "PBE0 relaxation, in the main cell, 4 runs: 5 to 15 s each on one H100.", "PBE0 band edges, in the primitive cell (12 atoms): 13 s on 32 vCPUs (AMD EPYC).", "HSE06 band edges, in the primitive cell (12 atoms): 33 s on 16 vCPUs (Intel Xeon).", "PBE0 band edges, in the primitive cell (12 atoms): 25 s on 16 vCPUs (Intel Xeon)."]}